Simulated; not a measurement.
{"material": "amorphous Sn₄₇Ga₂₅Zn₂₃In₅ oxide", "nominal_atomic_percent": {"Ga": 9.54, "In": 1.91, "O": 61.83, "Sn": 17.94, "Zn": 8.78}, "how_its_cells_were_made": "The learned potential PET-MAD-S 1.6 cooled 6 melts of about 101 atoms (starting temperature 3300 to 3800 K) at 72 to 83 K/ps, with its pressure corrected to DFT's, to 45% of their starting temperature, and then to 300 K in a few ps. VASP, in r²SCAN+rVV10 without spin, then relaxed each glass's atoms and volume at 0 K. Springs kept the hot anions from pairing. So fast a quench leaves more disorder than a real glass has, and the composition may really crystallise or unmix.", "cell": "Number 4 of 6. One cell's values scatter about the glass's.", "atoms_in_the_cell": {"Ga": 9, "In": 1, "O": 62, "Sn": 19, "Zn": 9}, "structure": {"method": "A learned potential's quench, last relaxed in r²SCAN+rVV10 by our DFT code.", "cubic_cell_side_angstrom": 10.787, "positions_angstrom": {"Ga": [[5.54, 10.43, 1.97], [3.53, 0.34, 7.41], [5.33, 9.17, 8.61], [0.25, 2.61, 4.35], [6.67, 0.23, 7.17], [1.16, 3.77, 10.01], [5.79, 3.24, 6.66], [10.29, 2.47, 7.06], [1.39, 6.53, 0.67]], "In": [[8.35, 8.34, 6.43]], "O": [[9.26, 3.9, 7.57], [0.54, 2.47, 8.79], [7.31, 6.66, 5.51], [10.39, 9.51, 5.48], [2.02, 5.21, 6.71], [9.42, 2.35, 5.26], [10.45, 9.16, 2.37], [8.43, 8.8, 0.61], [1.41, 7.56, 4.48], [4.95, 7.5, 4.96], [5.02, 7.68, 2.4], [3.18, 2.8, 4.28], [1.14, 7.64, 7.53], [9.55, 8.8, 8.13], [6.56, 4.83, 7.39], [6.71, 10.51, 9.01], [8.06, 3.63, 2.3], [2.04, 4.77, 0.81], [1.06, 2.52, 6.06], [6.89, 0.63, 0.96], [10.76, 7.63, 10.73], [0.76, 10.22, 9.34], [8.56, 1.98, 9.56], [2.28, 2.33, 0.23], [4.73, 2.02, 10.28], [3.21, 5.49, 3.61], [4.49, 9.63, 0.69], [2.9, 9.56, 3.82], [2.05, 10.55, 6.54], [8.56, 6.14, 9.19], [9.72, 6.53, 6.64], [2.5, 7.55, 1.79], [4.51, 4.59, 5.93], [0.44, 3.05, 2.57], [4.92, 5.57, 0.41], [0.75, 5.52, 9.16], [7.7, 10.24, 5.92], [6.83, 9.54, 2.93], [4.25, 0.92, 2.17], [6.63, 8.03, 7.64], [10.03, 0.5, 0.66], [7.83, 6.26, 1.0], [2.65, 7.23, 10.13], [0.36, 4.68, 4.52], [1.84, 10.62, 1.18], [6.19, 5.44, 3.3], [4.0, 2.16, 7.08], [6.64, 1.99, 7.7], [10.16, 3.91, 10.74], [3.7, 10.43, 9.13], [8.57, 7.52, 3.52], [10.79, 5.97, 1.97], [6.2, 2.92, 4.81], [9.97, 0.65, 7.47], [8.81, 0.84, 3.29], [4.98, 3.49, 1.92], [3.03, 4.27, 9.15], [5.61, 7.9, 9.94], [5.03, 10.17, 6.93], [4.06, 7.19, 7.7], [1.01, 0.81, 3.76], [6.9, 3.72, 10.38]], "Sn": [[6.64, 1.56, 9.92], [0.9, 9.56, 3.93], [4.74, 4.1, 3.86], [8.65, 4.09, 9.47], [4.24, 7.59, 0.55], [6.6, 7.45, 3.64], [3.41, 0.52, 0.18], [5.6, 6.53, 6.69], [3.83, 3.8, 0.21], [6.61, 4.72, 1.42], [0.5, 9.72, 7.37], [0.64, 6.23, 5.68], [9.4, 7.4, 1.74], [3.36, 7.54, 3.65], [8.48, 10.43, 1.79], [2.79, 3.43, 6.19], [10.29, 7.04, 8.75], [2.58, 6.17, 8.45], [10.24, 0.94, 9.51]], "Zn": [[7.4, 7.44, 10.2], [9.18, 0.35, 5.14], [0.59, 9.45, 0.4], [7.83, 2.49, 3.82], [3.02, 0.87, 3.6], [9.8, 4.18, 1.83], [8.28, 5.17, 6.48], [1.55, 4.75, 2.86], [0.8, 1.39, 1.69]]}}, "density": {"method": "The volume that VASP's r²SCAN+rVV10 gave after the learned potential's quench.", "known_error": "It was 4% from the measured density (root mean square) in 45 oxide glasses and dense films.", "g_per_cm3": 6.06}, "thermal_conductivity": {"method": "Calculated by the harmonic theory of Allen and Feldman, in r²SCAN+rVV10 without spin, by our plane-wave PAW DFT code. That relaxed the cell's atoms again at its volume, to 0.003 eV/Å, and found its force constants by perturbation theory, at 500 eV and Γ. They were interpolated to 4×4×4 wavevectors, with the long-ranged forces of the Born charges. A mode's diffusivity sums its couplings to the others by the heat flux, and we gave that sum's delta function a Gaussian's standard deviation of 1.1 meV, which is four spacings of the lower half of the modes. The modes have Bose–Einstein statistics, and the structure is frozen at every temperature. Anharmonicity, the long free paths of sound waves, any electrons' heat and a film's interfaces are left out.", "known_error": "It usually reads low, and it failed its check on films. For about 55 bulk oxide glasses at room temperature, it gave a median 0.8 of the measured value, and 0.65 to 1.1 for eight in ten. About a quarter of those were measured as diffusivities, which we multiplied by our own heat capacities. For 19 oxide and nitride films the median was 0.8 too, but that range was 0.5 to 1.6, and it predicted the changes between one laboratory's films no better than assuming none. In–Zn and In–Ga–Zn oxides read 0.45 to 0.75, and no oxide of Hf or Zr could be checked. Other temperatures are nearly unchecked, and the cold values can be much lower still, as Si₃N₄'s was at 100 K.", "at_300_k_w_per_m_k": 0.777, "along_x_y_and_z_at_300_k_w_per_m_k": [0.802, 0.793, 0.737], "by_temperature_w_per_m_k": {"100 K": 0.428, "150 K": 0.567, "200 K": 0.664, "250 K": 0.731, "300 K": 0.777, "400 K": 0.835, "500 K": 0.866, "600 K": 0.885}}, "dielectric_response": {"method": "Perturbation theory in r²SCAN+rVV10 by our DFT code, on a shifted 2×2×2 mesh, with the ions' part from the harmonic modes at Γ. One soft mode can dominate that part in a cell.", "known_error": "These weren't themselves checked against measurements. In 356 oxide cells both constants were a median 2% above those of a method in VASP, whose static constant erred by about 25% against measured oxides. That one was 1.6 to 1.8 times too high for five of nine films with much La or Zr, and only 0.4 to 0.6 of the four highest measured constants, those of Nb₂O₅, SrTa₂O₆, LaLuO₃ and a bismuth borate.", "electronic_dielectric_constant": 4.06, "static_dielectric_constant": 12.5, "mean_born_charges_e": {"Ga": 3.0, "In": 3.37, "O": -2.04, "Sn": 4.01, "Zn": 2.21}}, "run_times": ["r²SCAN+rVV10 relaxation, perturbation theory with a field and Allen–Feldman sums in our DFT code (100 atoms): 689 s on 16 vCPUs (AMD EPYC)."]}